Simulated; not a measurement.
{"reaction": "[Cu(H₂O)₆]²⁺ + C₂H₃N₃ ⇌ [Cu(C₂H₃N₃)(H₂O)₅]²⁺ + H₂O", "what": "Binding of C₂H₃N₃, to give Cu(II) with 1 × 1,2,4-triazole, at a net charge of +2", "ligand": {"name": "1,2,4-triazole", "as_a_neutral_molecule": "C₂H₃N₃", "SMILES_without_its_movable_protons,_and_with_its_donors_numbered": "c1[n:3]c[n-:1][n:2]1"}, "about": "An equilibrium in water at 25 °C and infinite dilution, of the sort that decides what wet etches, cleans and polishes dissolve and keep in solution. A complex here has one central atom, and is given in its lowest form found, with whatever number of bound waters that has. Ions and ligands are crossed to fill series, so many of these species would really precipitate, polymerise or react further, or form too slowly to be seen, and none of that is considered.", "series": ["Binding of C₂H₃N₃, to give M(II) with 1 × 1,2,4-triazole, at a net charge of +2", "Binding of L, with a charge of 0, to give Cu(II) with 1 × L, at a net charge of +2", "Binding of C₂H₃N₃, to give Cu(II) with n × 1,2,4-triazole, at a net charge of +2"], "method": {"solvent": "There are two models of the water, both inside a continuum. The fuller one gives each solute 12 explicit outer waters, beyond any that are bound to its centre. The other has no outer waters. The continuum has no hydrogen bonds, and hydrates small or highly charged ions too weakly, so without outer waters a reaction that neutralises charge is often too favourable by many powers of ten.", "structures": "The learned potential OrbMol-v2, with a cheap continuum and corrections from DFT, searched the number of bound waters, the donors, the protons' places, the shape and the conformation. The lowest forms were then relaxed in B3LYP-D4 by PySCF, in C-PCM water with SMD's radii, with def2-SVP on H to F, def2-TZVP on heavier atoms (less the main groups' f functions), and diffuse functions on N, chalcogens and halogens. They were ranked by their free energy in ωB97M-V, the main method, less 8 kJ/mol for each bound water, which is our estimate of its gain from outer waters. The lowest was given outer waters, as were any close second and any likely form with one or two more bound waters, which may last only among outer ones. The lowest of those was then taken, by that method and the potential's vibrations, or by DFT's own where those were in doubt. It's used in every method. The model with no outer waters uses the form from which that cluster was begun, which needn't be its own lowest. Except under its clusters, a species is described below as it is with no outer waters.", "outer_waters": "The learned potential searched about 250 arrangements of the outer waters on that form, and B3LYP-D4 relaxed the whole of the likeliest cluster in which the solute keeps its protons and ligands. Its vibrations are from one-sided differences of DFT's forces, less the potential's estimate of their anharmonic error. A solute X has the chemical potential of X(H₂O)₁₂, less that of (H₂O)₁₂ at a twelfth of the liquid's concentration. One minimum so stands for the liquid's many arrangements. Bound waters may come off as it relaxes, which leaves more than 12 outer ones, and those further ones are subtracted at water's own chemical potential. The solute's conformation isn't searched again among the waters, so it may keep an inner hydrogen bond that they would really open. A free ligand, or an ion with only water's ligands, usually has the mean of two or three independent searches. Any CCSD(T) value with outer waters is ωB97M-V's, plus what CCSD(T) changes in the reaction without them, in which each proton is for this counted as H₃O⁺ less H₂O. There is none if a species has another form among the waters.", "free_energies": "All methods share the terms for nuclear motion: a rigid rotor with B3LYP-D4's unscaled harmonic vibrations, from differences of its forces, with Grimme's free-rotor entropy for modes under about 100 cm⁻¹. Small imaginary wavenumbers, which waters' nearly free turns often give, count as real. The terms include the spin's multiplicity and the symmetry number, which for a complex and its clusters is that of its donors on the nearest ideal polyhedron, halved if it's chiral and its ligand isn't. A linear complex has the whole molecule's, if that is larger. Other forms, conformers and orbital degeneracy aren't counted. Solutes are at 1 mol/L, and water is the pure liquid.", "energies": "Final energies are single points by PySCF, in the def2-TZVPD basis with density fitting, in SMD's continuum of water at 25 °C, with SMD18's radii for Br and I and at least 2 Å for each metal. Elements past Kr have def2's scalar-relativistic core potentials, and there is no other relativity, no spin–orbit coupling and no counterpoise correction. The second continuum is C-PCM, with 1.2 times the van der Waals radii (1.32 Å for H, and at least 2.4 Å for metals) and no surface tensions. The values in a vacuum are on the same structures. There most ions with two or more negative charges don't bind their last electrons, which only the basis holds in. Open shells are unrestricted. Several fillings of the centre's open shell were tried where its levels lie close.", "water": "With outer waters, a water molecule's chemical potential is the step from (H₂O)₁₂ to (H₂O)₁₃, by the means of about 16 searches of each. Without them, it's that of one molecule in the continuum, at 55.34 mol/L.", "properties": "Charges, spins and Wiberg's bond orders are of ωB97M-V's orbitals in SMD, in intrinsic atomic orbitals that are built on the free atoms' Hartree–Fock orbitals. The frontier levels are that calculation's too, where the lowest empty one is often a diffuse state, and the dipole is about the centre of mass.", "tests": "Of 464 species that were searched again with twice the starts, 13 came out over 14 kJ/mol lower with outer waters, which is 2.5 powers of ten in a constant, and 13 as much higher. The largest fall was 25 kJ/mol. Of 925 searches of outer waters on ions that had several, 1 ended over 25 kJ/mol above their middle one, or the lower of two. Such a stray is left out, but wouldn't be noticed in a complex with a ligand, which nearly always has only one. In 189 reactions with no outer waters, ωB97M-V/def2-QZVPPD was 2.9 kJ/mol from the main method on average (4.2% of their free energies' mean size). In 189 reactions with no outer waters, ωB97M-V by Psi4 was 0.9 kJ/mol from the main method on average (1.3% of their free energies' mean size).", "runs": "The runs below include those on rival forms, whose warnings needn't apply to the forms that are used."}, "results": [{"model": "with 12 outer waters", "equation": "[Cu(H₂O)₆]²⁺ + C₂H₃N₃ ⇌ [Cu(C₂H₃N₃)(H₂O)₅]²⁺ + H₂O", "known_error": "Against 553 binding constants that were measured, or follow from measured constants, ωB97M-V's values with 12 outer waters were 2.5 powers of ten off on average (50% of their mean size), with a mean error of +1.8. The other methods' average misses were: PBE0-D3(BJ) 3.3, r²SCAN-D4 2.9, CCSD(T) 2.5 (on 131). Between like-charged cases that differ only in the ion or the ligand, the 2741 changes were off by 67% of their measured mean size, and 92% of the 1754 of a power of ten or more had the right sign. Within one oxidation state, the 2708 changes were off by 67% of their measured mean size, and 92% of the 1736 of a power of ten or more had the right sign. The check of ωB97M-V, whose marks were 2 powers of ten, 50% and 85%, was missed. For the 270 with a ligand that we class, like this one, as binding by one donor, the mean error was +0.3, with a standard deviation of 1.9. For the 78 with this case's charges, the mean error was +2.4, with a standard deviation of 1.8. For the 59 with this ion, the mean error was +2.8, with a standard deviation of 2.0. Too few have this ligand to give an error for those.", "scatter": "Independent searches of one solute's outer waters scatter by about 6 kJ/mol, which here is a standard deviation of about 1.3 in the value.", "log₁₀ K of binding": {"ωB97M-V": 3.3, "PBE0-D3(BJ)": 3.2, "r²SCAN-D4": 3.4}, "agreement": "The 3 methods agree in sign, and span 0.2, or 6% of ωB97M-V's value. They share the structures and the model of the water, whose errors aren't in that spread."}, {"model": "with no outer waters", "equation": "[Cu(H₂O)₆]²⁺ + C₂H₃N₃ ⇌ [Cu(C₂H₃N₃)(H₂O)₅]²⁺ + H₂O", "known_error": "Against 553 binding constants that were measured, or follow from measured constants, ωB97M-V's values with no outer waters were 9.3 powers of ten off on average (185% of their mean size), with a mean error of +9.3. The other methods' average misses were: PBE0-D3(BJ) 10.0, r²SCAN-D4 10.1, LC-ωPBE-D3(BJ) 10.4, CCSD(T) 9.1 (on 188). Between like-charged cases that differ only in the ion or the ligand, the 2741 changes were off by 121% of their measured mean size, and 93% of the 1754 of a power of ten or more had the right sign. Within one oxidation state, the 2708 changes were off by 120% of their measured mean size, and 93% of the 1736 of a power of ten or more had the right sign. The check of ωB97M-V, whose marks were 2 powers of ten, 50% and 85%, was missed. For the 270 with a ligand that we class, like this one, as binding by one donor, the mean error was +6.9, with a standard deviation of 5.1. For the 78 with this case's charges, the mean error was +4.3, with a standard deviation of 3.5. For the 59 with this ion, the mean error was +9.6, with a standard deviation of 5.4. Too few have this ligand to give an error for those.", "log₁₀ K of binding": {"ωB97M-V": 3.5, "PBE0-D3(BJ)": 4.2, "r²SCAN-D4": 4.2, "LC-ωPBE-D3(BJ)": 5.1}, "agreement": "The 4 methods agree in sign, and span 1.6, or 46% of ωB97M-V's value. They share the structures and the model of the water, whose errors aren't in that spread.", "in_another_continuum": {"ωB97M-V in C-PCM": 6.0}}], "free_energy's_parts_kJ_per_mol": {"ωB97M-V energy in a vacuum": -157.8, "ωB97M-V SMD solvation": 123.0, "B3LYP-D4 nuclear motion, with spin and symmetry": 15.0, "total with no outer waters": -19.8, "ωB97M-V change to the model with outer waters": 0.9, "total with 12 outer waters": -18.9}, "species": [{"species": "[Cu(H₂O)₆]²⁺", "spin": "doublet", "spins_tried": ["doublet"], "ωB97M-V_⟨S²⟩": 0.751, "coordination_number": 6, "shape": "octahedral", "bonds_to_the_centre": [{"donor": "H₂O", "B3LYP-D4_lengths_Å": [2.022, 2.025, 2.027, 2.028, 2.302, 2.309], "ωB97M-V_bond_orders": [0.18, 0.18, 0.18, 0.18, 0.07, 0.07]}], "ωB97M-V_charges_e": {"Cu": 1.49, "H₂O, on average": 0.09}, "ωB97M-V_spin_on_the_centre": 0.81, "most_positive_proton": {"on": "O", "ωB97M-V_charge_e": 0.442, "B3LYP-D4_bond_length_Å": 0.973}, "ωB97M-V_levels_eV": {"highest filled": -11.1, "lowest empty": -1.126}, "ωB97M-V_dipole_D": 3.8, "ωB97M-V_SMD_solvation_energy_kJ_per_mol": -919.8, "B3LYP-D4_zero_point_energy_kJ_per_mol": 385.2, "B3LYP-D4_symmetric_stretch_of_the_bonds_to_the_centre_cm⁻¹": 373, "symmetry_number": 24, "searched": {"relaxations by the learned potential": 264, "constitutions ranked by DFT": 8, "forms that DFT began to relax": 6}, "other_forms": [{"form": "[Cu(H₂O)₅]²⁺", "spin": "doublet", "shape": "square pyramidal", "donors": {"H₂O": 5}, "free_energy_above_it_with_no_outer_waters_kJ_per_mol": {"ωB97M-V": 5.5, "PBE0-D3(BJ)": 2.9, "r²SCAN-D4": 5.8, "LC-ωPBE-D3(BJ)": -0.2}}, {"form": "[Cu(H₂O)₄]²⁺", "spin": "doublet", "shape": "square planar", "donors": {"H₂O": 4}, "free_energy_above_it_with_no_outer_waters_kJ_per_mol": {"ωB97M-V": 33.1, "PBE0-D3(BJ)": 29.0, "r²SCAN-D4": 35.6, "LC-ωPBE-D3(BJ)": 23.6}}], "its_clusters_with_outer_waters": [{"hydrogen_bonds_given_to_the_outer_waters": 12, "hydrogen_bonds_taken_from_them": 5, "ωB97M-V_charge_on_them_e": 0.58, "B3LYP-D4_bonds_to_the_centre_Å": {"H₂O": [2.018, 2.023, 2.03, 2.035, 2.403, 2.435]}, "ωB97M-V_chemical_potential_less_that_with_no_outer_waters_kJ_per_mol": -25.5}, {"hydrogen_bonds_given_to_the_outer_waters": 12, "hydrogen_bonds_taken_from_them": 4, "ωB97M-V_charge_on_them_e": 0.6, "B3LYP-D4_bonds_to_the_centre_Å": {"H₂O": [1.963, 1.994, 2.066, 2.082, 2.33, 2.508]}, "ωB97M-V_chemical_potential_less_that_with_no_outer_waters_kJ_per_mol": -27.8}, {"hydrogen_bonds_given_to_the_outer_waters": 12, "hydrogen_bonds_taken_from_them": 4, "ωB97M-V_charge_on_them_e": 0.62, "B3LYP-D4_bonds_to_the_centre_Å": {"H₂O": [2.004, 2.019, 2.022, 2.033, 2.425, 2.428]}, "ωB97M-V_chemical_potential_less_that_with_no_outer_waters_kJ_per_mol": -25.9}]}, {"species": "C₂H₃N₃", "spin": "singlet", "the_ligands'_movable_protons_are_on": {"ring N (like atom 1)": 1}, "most_positive_proton": {"on": "N", "ωB97M-V_charge_e": 0.378, "B3LYP-D4_bond_length_Å": 1.02}, "ωB97M-V_most_negative_donor's_charge_e": -0.51, "ωB97M-V_levels_eV": {"highest filled": -10.079, "lowest empty": 1.347}, "ωB97M-V_dipole_D": 4.02, "ωB97M-V_SMD_solvation_energy_kJ_per_mol": -46.5, "B3LYP-D4_zero_point_energy_kJ_per_mol": 157.5, "symmetry_number": 1, "searched": {"relaxations by the learned potential": 132, "constitutions ranked by DFT": 2, "forms that DFT began to relax": 2}, "its_clusters_with_outer_waters": [{"hydrogen_bonds_given_to_the_outer_waters": 1, "hydrogen_bonds_taken_from_them": 3, "ωB97M-V_charge_on_them_e": -0.1, "ωB97M-V_chemical_potential_less_that_with_no_outer_waters_kJ_per_mol": 20.5}, {"hydrogen_bonds_given_to_the_outer_waters": 1, "hydrogen_bonds_taken_from_them": 3, "ωB97M-V_charge_on_them_e": -0.1, "ωB97M-V_chemical_potential_less_that_with_no_outer_waters_kJ_per_mol": 21.4}, {"hydrogen_bonds_given_to_the_outer_waters": 1, "hydrogen_bonds_taken_from_them": 2, "ωB97M-V_charge_on_them_e": -0.1, "ωB97M-V_chemical_potential_less_that_with_no_outer_waters_kJ_per_mol": 20.8}]}, {"species": "[Cu(C₂H₃N₃)(H₂O)₅]²⁺", "spin": "doublet", "spins_tried": ["doublet"], "ωB97M-V_⟨S²⟩": 0.752, "coordination_number": 6, "shape": "octahedral", "opposite_each_other": ["H₂O and H₂O", "H₂O and H₂O", "H₂O and ring N (like atom 1) of C₂H₃N₃"], "bonds_to_the_centre": [{"donor": "ring N (like atom 1) of C₂H₃N₃", "B3LYP-D4_lengths_Å": [1.977], "ωB97M-V_bond_orders": [0.27]}, {"donor": "H₂O", "B3LYP-D4_lengths_Å": [2.018, 2.073, 2.074, 2.325, 2.331], "ωB97M-V_bond_orders": [0.17, 0.16, 0.15, 0.07, 0.07]}], "ωB97M-V_charges_e": {"Cu": 1.44, "C₂H₃N₃": 0.22, "H₂O, on average": 0.07}, "ωB97M-V_spin_on_the_centre": 0.78, "the_ligands'_movable_protons_are_on": {"ring N (like atom 3)": 1}, "most_positive_proton": {"on": "O", "ωB97M-V_charge_e": 0.441, "B3LYP-D4_bond_length_Å": 0.973}, "ωB97M-V_levels_eV": {"highest filled": -10.757, "lowest empty": -0.925}, "ωB97M-V_dipole_D": 4.52, "ωB97M-V_SMD_solvation_energy_kJ_per_mol": -812.5, "B3LYP-D4_zero_point_energy_kJ_per_mol": 482.5, "symmetry_number": 4, "searched": {"relaxations by the learned potential": 528, "constitutions ranked by DFT": 56, "forms that DFT began to relax": 9}, "other_forms": [{"form": "[Cu(C₂H₃N₃)(H₂O)₄]²⁺", "spin": "doublet", "shape": "square pyramidal", "donors": {"ring N (like atom 1) of C₂H₃N₃": 1, "H₂O": 4}, "the_ligands'_movable_protons_are_on": {"ring N (like atom 3)": 1}, "free_energy_above_it_with_no_outer_waters_kJ_per_mol": {"ωB97M-V": 5.6, "PBE0-D3(BJ)": 2.8, "r²SCAN-D4": 5.9, "LC-ωPBE-D3(BJ)": -0.1}}, {"form": "[Cu(C₂H₃N₃)(H₂O)₃]²⁺", "spin": "doublet", "shape": "square planar", "donors": {"ring N (like atom 1) of C₂H₃N₃": 1, "H₂O": 3}, "the_ligands'_movable_protons_are_on": {"ring N (like atom 3)": 1}, "free_energy_above_it_with_no_outer_waters_kJ_per_mol": {"ωB97M-V": 23.6, "PBE0-D3(BJ)": 18.6, "r²SCAN-D4": 25.5, "LC-ωPBE-D3(BJ)": 13.7}}], "B3LYP-D4_harmonic_wavenumbers_cm⁻¹": "19 35 50 55 58 62 72 94 96 104 116 132 145 167 186 188 210 217 246 299 311 323 332 356 382 400 403 483 537 579 607 632 676 699 704 801 884 909 982 994 1082 1124 1163 1232 1352 1446 1548 1570 1575 1576 1577 1578 1590 3288 3303 3482 3571 3729 3739 3760 3762 3786 3801 3812 3837 3839", "B3LYP-D4_atoms_Å": "Cu 0.000 0.000 0.000; C -1.538 -2.158 -3.030; N -2.661 -2.174 -2.260; C -2.369 -1.479 -1.140; N -1.123 -1.062 -1.232; N -0.594 -1.485 -2.419; H -1.458 -2.638 -4.003; H -3.051 -1.301 -0.313; O 1.225 1.121 1.146; O 0.789 -1.851 1.177; O 1.556 -0.229 -1.350; O -0.742 2.017 -0.887; O -1.539 0.110 1.386; H -1.081 1.922 -1.792; H 1.446 -2.343 0.659; H -1.228 0.002 2.301; H 1.711 0.574 1.788; H 1.130 -0.685 -2.113; H -3.551 -2.622 -2.481; H -0.044 2.687 -0.955; H 1.894 0.616 -1.692; H -1.981 0.975 1.366; H 0.757 1.788 1.677; H 0.085 -2.495 1.352", "its_clusters_with_outer_waters": [{"hydrogen_bonds_given_to_the_outer_waters": 10, "hydrogen_bonds_taken_from_them": 4, "ωB97M-V_charge_on_them_e": 0.47, "B3LYP-D4_bonds_to_the_centre_Å": {"ring N (like atom 1) of C₂H₃N₃": [1.987], "H₂O": [1.98, 2.053, 2.091, 2.411, 2.448]}, "ωB97M-V_chemical_potential_less_that_with_no_outer_waters_kJ_per_mol": -13.7}], "the_first_cluster's_B3LYP-D4_atoms_Å": "Cu 0.000 0.000 0.000; C -1.976 -1.938 -2.986; N -2.299 -2.774 -1.966; C -1.753 -2.236 -0.857; N -1.127 -1.123 -1.191; N -1.262 -0.933 -2.536; H -2.278 -2.089 -4.021; H -1.808 -2.662 0.142; O 1.254 0.991 1.169; O 1.058 -2.040 0.842; O 1.431 0.106 -1.520; O -0.812 2.122 -0.806; O -1.437 -0.077 1.464; H -1.036 2.047 -1.764; H 1.427 -2.448 0.027; H -1.094 -0.407 2.334; H 1.613 0.456 1.917; H 1.018 0.365 -2.360; H -2.859 -3.657 -2.026; H -0.079 2.780 -0.770; H 2.127 0.799 -1.332; H -1.766 0.841 1.626; H 0.938 1.851 1.547; H 0.378 -2.655 1.201; O 4.438 1.688 1.415; H 3.898 2.132 2.116; H 4.403 0.745 1.638; O 1.291 3.893 -0.561; H 1.382 4.683 -1.115; H 2.068 3.315 -0.764; O 2.114 -0.839 2.963; H 1.955 -1.456 2.203; H 3.008 -1.010 3.294; O -1.280 1.677 -3.480; H -1.196 0.710 -3.278; H -0.494 1.899 -4.001; O -2.081 2.574 1.505; H -1.821 2.536 0.549; H -2.968 2.962 1.538; O 3.235 2.015 -0.982; H 3.931 2.158 -1.641; H 3.702 1.884 -0.110; O 2.012 -2.629 -1.672; H 2.951 -2.845 -1.781; H 1.958 -1.653 -1.761; O 0.517 3.450 2.043; H -0.455 3.311 2.020; H 0.753 3.809 1.157; O -0.478 -1.163 3.757; H -0.768 -0.880 4.637; H 0.498 -1.027 3.721; O 2.961 3.000 3.339; H 2.050 3.155 3.008; H 2.850 2.463 4.138; O -0.931 -3.405 2.189; H -0.692 -4.240 2.618; H -0.857 -2.722 2.893; O -3.784 -5.094 -2.208; H -3.327 -5.890 -1.891; H -4.623 -5.083 -1.721"}], "run_times": ["a search by a learned potential (OrbMol-v2, with a cheap continuum), with single points by B3LYP-D4 in C-PCM water in PySCF, 4 runs (3 to 24 atoms): 18 to 549 s each on 8 vCPUs (AMD EPYC).", "relaxation of the likeliest forms by B3LYP-D4 in C-PCM water, in PySCF (19 atoms): 597 s on 8 vCPUs (AMD EPYC).", "a search by a learned potential (OrbMol-v2, with a cheap continuum), with single points and forces by B3LYP-D4 in C-PCM water in PySCF, 3 runs (19 to 24 atoms): 230 to 931 s each on 8 vCPUs (AMD EPYC).", "relaxation of the likeliest forms by B3LYP-D4 in C-PCM water, in PySCF, 2 runs (3 to 8 atoms): 17 to 44 s each on 4 vCPUs (AMD EPYC).", "vibrations by B3LYP-D4 in C-PCM water, in PySCF, 2 runs (3 to 8 atoms): 5 to 62 s each on 4 vCPUs (AMD EPYC).", "def2-TZVPD single points in PySCF, in four functionals in SMD water, and in ωB97M-V also in C-PCM and a vacuum, 10 runs (3 to 24 atoms): 11 to 967 s each on 4 vCPUs (AMD EPYC, Intel Xeon).", "vibrations by B3LYP-D4 in C-PCM water, in PySCF, 6 runs (13 to 24 atoms): 98 to 914 s each on 16 vCPUs (AMD EPYC, Intel Xeon).", "a search of outer waters by a learned potential (OrbMol-v2, with a cheap continuum), 7 runs (44 to 60 atoms): 694 to 1,164 s each on 32 vCPUs (AMD EPYC, Intel Xeon).", "relaxation with outer waters by B3LYP-D4 in C-PCM water, in PySCF, 6 runs (44 to 55 atoms): 395 to 1,263 s each on 16 vCPUs (AMD EPYC).", "vibrations with outer waters by B3LYP-D4 in C-PCM water, in PySCF, 16 runs (44 to 60 atoms): 1,163 to 3,024 s each on 32 vCPUs (AMD EPYC, Intel Xeon).", "def2-TZVPD single points in PySCF, in three functionals in SMD water, 6 runs (44 to 55 atoms): 509 to 1,498 s each on 16 vCPUs (AMD EPYC).", "relaxation of the likeliest forms by B3LYP-D4 in C-PCM water, in PySCF (24 atoms): 1,006 s on 16 vCPUs (AMD EPYC).", "relaxation with outer waters by B3LYP-D4 in C-PCM water, in PySCF (60 atoms): 1,170 s on 32 vCPUs (AMD EPYC).", "def2-TZVPD single points in PySCF, in three functionals in SMD water (60 atoms): 1,179 s on 32 vCPUs (AMD EPYC)."]}